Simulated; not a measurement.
{"formula": "Ca2Rh3O8", "space_group": "C2/m", "property": "a calculation that gave no result", "of": {"calculation": "a fit to the energies of spin orders", "settings": {"transition": "Néel"}}, "method": {"name": "a fit to the energies of spin orders, for the crystal as relaxed in r²SCAN", "program": "The DFT code for the ground state"}, "notes": ["The remaining notes are on the crystal's structure and ground state.", "r²SCAN can choose the wrong magnetic order, or give one to a crystal that really has none."], "caution": "Some of these results are doubtful; see the notes after them.", "structure": {"cell": {"a": 10.984, "b": 6.149, "c": 5.197, "beta": 110.42}, "sites": [["Ca", "4i", 0.2751, 0, 0.8369], ["Rh", "2a", 0, 0, 0], ["Rh", "4h", 0, 0.2564, 0.5], ["O", "4i", 0.0999, 0, 0.4137], ["O", "4i", 0.3992, 0, 0.5564], ["O", "8j", 0.1052, 0.2226, 0.8966]], "relaxed_in": "r²SCAN", "starting_structure": "a calculated one from the Alexandria database"}, "ground_state": {"method": "r²SCAN", "program": "dft", "energy_above_hull_meV_per_atom": 17, "magnetic_order": "antiferromagnetic"}, "notes_on_the_results": {"notes": ["Those differ slightly, which adds to the error of any difference between the runs, and can by itself fail a check.", "The calculation in r²SCAN gave no ordering temperature. The couplings were to be fitted to the energies of collinear orders. 15 runs were made, in cells of up to 26 atoms, of which 6 are left out, for moments that changed their sizes or directions. The k-meshes have 60 to 135 points. The order's distortion, which is averaged out of the structure, is left out of these runs too. It lowers the calculated order, so the model can understate that order's stability and its ordering temperature. That leaves too few to fix the couplings, so there are no values. Spins that turn over or change size with their order don't follow a Heisenberg model.", "The remaining notes are on the crystal's structure and ground state.", "In its magnetic order, a distortion strains the crystal by up to 0.3% and shifts atoms by up to 0.01 Å, which is averaged out in the structure that is given.", "Without a U, the gap in r²SCAN of a compound with moments on an open d shell can be several times too narrow.", "The ground state leaves out spin–orbit coupling, which is strong on Rh, and can change or remove the moments, and with them the order and any gap."]}, "run_times": {"this_calculation": ["r²SCAN single point, 14 runs (spin-polarised): from 6 s (13 atoms, 135 k-points) to 43 s (26 atoms, 72 k-points) on 16 vCPUs (AMD EPYC), summing to 3.7 min.", "r²SCAN single point (26 atoms, 60 k-points, spin-polarised): 3.1 min on 16 vCPUs (AMD EPYC).", "Together these used 1.8 vCPU-hours."]}}